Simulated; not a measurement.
{"formula": "EuB6", "space_group": "Pm-3m", "property": "the elastic constants, and the bulk, shear and Young's moduli", "method": {"name": "small strains, starting from the crystal as relaxed in r²SCAN", "program": "our DFT code", "run_in": "r²SCAN", "as_run": ["Our DFT code strained the relaxed crystal, in r²SCAN."], "in_general": "The cell is strained slightly along each independent direction, its atoms are relaxed, and the elastic constants are read from the stresses, in the ground state's own method and magnetic order. The moduli are Hill's means for a dense polycrystal at 0 K. They say how a perfect crystal gives at first, and nothing of when it yields or breaks. Our DFT code, VASP or ABINIT gives the forces and stresses, and our own scripts fit the constants to them. Outside our DFT code they also relax the atoms, and they correct VASP's stress for its cutoff."}, "notes": ["Our DFT code strained the relaxed crystal, in r²SCAN."], "structure": {"cell": {"a": 4.153}, "sites": [["Eu", "1a", 0, 0, 0], ["B", "6f", 0.2016, 0.5, 0.5]], "relaxed_in": "r²SCAN", "starting_structure": "a measured one from the Crystallography Open Database"}, "values": {"bulk_modulus_in_GPa": 158, "shear_modulus_in_GPa": 116, "Young's_modulus_in_GPa": 280}, "notes_on_the_results": {"notes": ["Elastic constants in GPa (atoms relaxed under strains of about 2%): C₁₁ = 454, C₁₂ = 9.4, C₄₄ = 73.0.", "A polycrystal, by Hill's mean: bulk modulus 158 GPa, shear modulus 116 GPa, Young's modulus 280 GPa, Poisson's ratio 0.20."]}, "run_times": {"this_calculation": ["Our DFT code, r²SCAN relaxation in a fixed cell for the elastic constants, 3 runs (7 atoms, 16×16×16 k-mesh, spin-polarised): from 17 s (2 steps) to 2.1 min (5 steps) on 16 vCPUs, summing to 4.4 min."]}}